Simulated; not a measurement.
{"formula": "C12H16CaK2N12O16", "space_group": "C2/m", "property": "point defect", "of": {"defect": "F on O's site", "site": ["O", "4i", 0.1058, 0, 0.3318]}, "method": {"name": "HSE06 supercell at one k-point, with the atoms held where r²SCAN+rVV10 left them after a search in PBEsol, and corrected for its size", "program": "VASP 6.6.1, with our DFT code for the band gap and the permittivities, and pydefect 0.10.1 for the correction"}, "notes": ["The remaining notes are on the crystal's structure and ground state.", "The gap in r²SCAN+rVV10 is typically 20 to 30% too narrow, by our tests."], "caution": "Some of these results are doubtful; see the notes after them.", "values": {"stable_charges": null, "transition_levels": null}, "structure": {"cell": {"a": 10.487, "b": 16.267, "c": 6.841, "beta": 97.97}, "sites": [["K", "4i", 0.3602, 0, 0.2213], ["Ca", "2a", 0, 0, 0], ["C", "4g", 0, 0.3208, 0], ["C", "4h", 0, 0.3141, 0.5], ["C", "8j", 0.1024, 0.1832, 0.5909], ["C", "8j", 0.1032, 0.1901, 0.0906], ["O", "4g", 0, 0.3962, 0], ["O", "4h", 0, 0.3894, 0.5], ["O", "4i", 0.1058, 0, 0.3318], ["O", "4i", 0.1923, 0, 0.8579], ["O", "8j", 0.1997, 0.1476, 0.676], ["O", "8j", 0.1999, 0.1538, 0.1748], ["N", "4g", 0, 0.1489, 0], ["N", "4h", 0, 0.1414, 0.5], ["N", "8j", 0.1009, 0.2681, 0.59], ["N", "8j", 0.1005, 0.2751, 0.0911], ["H", "8j", 0.0753, 0.0482, 0.398], ["H", "8j", 0.1787, 0.2986, 0.6681], ["H", "8j", 0.1776, 0.306, 0.1687], ["H", "8j", 0.2018, 0.0487, 0.7766]], "relaxed_in": "r²SCAN+rVV10", "starting_structure": "a measured one from the Crystallography Open Database"}, "ground_state": {"method": "r²SCAN+rVV10", "program": "our DFT code", "energy_above_hull_meV_per_atom": 6, "magnetic_order": "none"}, "notes_on_the_results": {"notes": ["Charges from +1 to −1 were calculated, in a supercell of 118 atoms whose images lie 10.5 Å apart. There, at one mean-value k-point, away from Γ, VASP relaxed 13 defect structures with PBEsol, and then, with r²SCAN+rVV10, the best at each charge that the defect held. A relaxation stops, often at its first step in the second functional, once it is predicted to gain under 4 meV more in the first or 8 meV in the second, and that gain is counted. One that runs out of steps may have up to 50 meV left. The size correction (after Kumagai and Oba) uses a static permittivity of 4.0 to 9.0 by axis. Of three sites it is on the one that is lowest at a charge of +1, by 1.85 and 1.95 eV in PBEsol. Its other charges were started only there, and on another site its levels may differ. Of the six sites that O has, only three were calculated.", "VASP then ran HSE06 on three of the defect's structures and on the perfect cell, with the atoms held. Those are the states that were stable in r²SCAN or might become so, and the hybrid hasn't tested any other charge. The valence-band top is the perfect cell's highest level, moved by r²SCAN's step from its k-point to the true top, and the gap of 6.2 eV is HSE06's by our DFT code.", "Its levels in HSE06 aren't settled, since not every run finished soundly.", "Counting from the valence-band top, the study from r²SCAN+rVV10's energies, in the same gap, has (+1/−1) at 4.10 eV.", "These further numbers aren't settled. By HSE06's own states, at +1 and −1, (+1/−1) lies 1.94 eV below the conduction-band bottom."], "on_the_method": {"known_error": "Twenty donors' levels were 0.13 eV from measured ones on average, but the eight deeper than 0.1 eV were 0.3 off and the worst 1.2."}}, "run_times": {"this_property": ["Our DFT code, r²SCAN single point, 2 runs (59 atoms): 14 s (24 k-points) and 21 s (80 k-points) on 16 vCPUs (AMD EPYC).", "Our DFT code, r²SCAN single point with band energies, 3 runs (59 atoms): from 17 s (24 k-points, bands at 32 k-points) to 23 s (36 k-points, bands at 4 k-points) on 16 vCPUs, summing to 62 s.", "Our DFT code, HSE06 single point with band energies (59 atoms, 12 k-points, bands at 3 k-points): 5.1 min on 16 vCPUs (Intel Xeon).", "Our DFT code, r²SCAN DFPT Γ-point phonons, permittivity and Born charges with their ground state (59 atoms, 24 k-points, further k-points of its own for the field's response): 4.2 min on 16 vCPUs (Intel Xeon).", "pydefect, finite-size charge corrections, 16 runs: 2 to 4 s each on 4 vCPUs, summing to 43 s.", "Its runs, timed or not, include those on the perfect crystal, and the semilocal search for the defect's structures."]}}